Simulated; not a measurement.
{"formula": "ZnS", "space_group": "F-43m", "property": "a first look at the phonon spectrum and its stability", "method": {"name": "harmonic phonons in a learned potential, starting from the crystal as relaxed in r²SCAN", "program": "the learned potential PET-MAD", "settings": {"potential": "PET-MAD"}, "run_in": "PET-MAD", "by_quantity": ["standard entropy: PET-MAD, harmonic, on a structure that the potential relaxed and DFT didn't, at 298 K", "heat capacity: PET-MAD, harmonic, at constant volume, on a structure that the potential relaxed and DFT didn't, at 298 K", "highest phonon at Γ without LO–TO splitting: PET-MAD, harmonic, on a structure that the potential relaxed and DFT didn't"], "in_general": "The potential, and not DFT, relaxes the crystal. Force constants come from moving each atom in a supercell. A potential has no electric fields or spins, so the LO–TO splitting is missing. In PET-MAD, 14 of 217 non-magnetic crystals known at room temperature have imaginary modes, and nine in ten of the stable ones' entropies lie within 8% of measured ones (CRC Handbook; Robie and Hemingway, 1995). The potential gives the forces, and no DFT is run. Our own scripts relax the crystal, and find the force constants and frequencies at the calculated wavevectors. phonopy interpolates, and the scripts sum over its modes."}, "notes": ["Harmonic phonons in the learned potential PET-MAD, which learned r²SCAN, from moving each atom in a supercell at least 18 Å across. The potential itself relaxed the crystal, to 19.57 Å³ per atom, and every value here is for that structure, which DFT didn't relax. The potential has no electric fields, so a polar insulator's LO–TO splitting is missing, and the top of its spectrum may be too low.", "Dispersion: every mode's frequency in cm⁻¹ along three lines from Γ, in the reciprocal axes of the conventional cell, up to the wave that doubles the primitive cell. A point with * is interpolated."], "values": {"has_no_imaginary_phonon_by_a_learned_potential": true, "lowest_optical_phonon_at_Γ_(negative_if_imaginary)_by_a_learned_potential_in_cm⁻¹": 277, "highest_phonon_at_Γ_without_the_LO_shift_by_a_learned_potential_in_cm⁻¹": 277, "lowest_phonon_among_the_waves_that_double_the_cell_(negative_if_imaginary)_by_a_learned_potential_in_cm⁻¹": 72, "most_imaginary_phonon_(negative_or_0_if_there_is_none)_by_a_learned_potential_in_cm⁻¹": 0, "top_of_the_phonon_spectrum_by_a_learned_potential_in_cm⁻¹": 341, "mean_phonon_frequency_by_a_learned_potential_in_cm⁻¹": 212, "ratio_of_the_lowest_phonon_gap's_upper_edge_to_its_lower_(1_if_there_is_no_gap)_by_a_learned_potential": 1.33, "zero-point_energy_by_a_learned_potential_in_meV_per_atom": 39.4, "vibrational_entropy_at_298_K_by_a_learned_potential_in_J/(K·mol_of_atoms)": 29.3, "harmonic_heat_capacity_at_298_K_by_a_learned_potential_in_J/(K·mol_of_atoms)": 22.5}, "structure": {"cell": {"a": 5.39}, "sites": [["Zn", "4a", 0, 0, 0], ["S", "4c", 0.25, 0.25, 0.25]], "relaxed_in": "r²SCAN", "starting_structure": "a measured one from the Crystallography Open Database"}, "notes_on_the_results": {"notes": ["Stability: no mode is imaginary at the wavevectors that were calculated, and the interpolation finds none between them, though it can miss a weak instability to a uniform strain.", "At Γ the optical modes are at 277 (×3) cm⁻¹. The whole spectrum's top is 341 cm⁻¹.", "On the zone's boundary, where a wave doubles the cell, the lowest mode at each point is 72 cm⁻¹ at L and 94 cm⁻¹ at X. The softest has 75% of its kinetic energy on Zn and 25% on S, and moves the atoms mostly across the wavevector. Zn moves furthest.", "Branches, with each element's share of their kinetic energy: 3 from 0 to 209 cm⁻¹ (84% Zn, 16% S); 3 from 277 to 341 cm⁻¹ (84% S, 16% Zn). The gap between them is 68 cm⁻¹ wide, and the frequency of its upper edge is 1.33 times that of its lower edge.", "The mean frequency is 212 cm⁻¹. By element it is 151 for Zn and 273 for S. At 298 K the root-mean-square displacement along one axis is 0.101 Å for Zn and 0.089 Å for S.", "The zero-point energy is 39.4 meV per atom, and the vibrational free energy, with it, is −6 meV per atom at 298 K, −126 at 600 K and −344 at 1000 K. At 298 K the entropy is 29.3 and the heat capacity at constant volume 22.5 J/(K·mol of atoms), which is 90% of 3R. These leave out anharmonicity, thermal expansion and any part of the electrons or spins.", "Along (ζ, 0, 0), ζ = 0: 0 (×3), 277 (×3); ζ = 1/4*: 53 (×2), 74, 283 (×2), 310; ζ = 1/2: 79 (×2), 144, 291 (×2), 329; ζ = 3/4*: 90 (×2), 192, 300 (×2), 320; ζ = 1: 94 (×2), 209, 304 (×2), 323.", "Along (ζ, ζ, 0), ζ = 0: as above; ζ = 1/4: 47, 68, 111, 278, 285, 334; ζ = 1/2: 80, 110, 171, 286, 302, 333; ζ = 3/4: 92, 117, 194, 298, 306, 328; ζ = 1: 94 (×2), 209, 304 (×2), 323.", "Along (ζ, ζ, ζ), ζ = 0: as above; ζ = 1/8*: 37 (×2), 75, 279 (×2), 310; ζ = 1/4*: 59 (×2), 137, 284 (×2), 338; ζ = 3/8*: 69 (×2), 182, 286 (×2), 334; ζ = 1/2: 72 (×2), 195, 286 (×2), 335."]}, "run_times": {"this_calculation": ["The learned potential PET-MAD, relaxation, and finite-displacement phonons in a supercell (256 atoms, 12 displacements): 14 s on 4 vCPUs (Intel Xeon).", "phonopy, phonon spectrum and thermal properties from given force constants (2 atoms): 2 s on 4 vCPUs (AMD EPYC).", "phonopy, phonon dispersion from given force constants (2 atoms): 2 s on 4 vCPUs (AMD EPYC).", "Together these used 72 vCPU-seconds."]}}